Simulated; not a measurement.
{"formula": "Sr3V2H2O5", "space_group": "Immm", "property": "magnetic ordering temperature, exchange couplings and magnons", "method": {"name": "r²SCAN fit to collinear orders' energies, with a classical Monte Carlo", "program": "The DFT code and UppASD 6.0.2", "known_error": "On insulators in our tests, it came within a quarter of the measured ordering temperature for 8 of 17, and was mostly too high."}, "notes": ["The couplings are from the energies of collinear orders, with the relaxed crystal held. 16 runs were made, in cells of up to 24 atoms. The k-meshes have 60 to 144 points.", "The Curie–Weiss temperature is much rougher than an ordering temperature, and can have the wrong sign where couplings compete.", "A coupling's neighbours are the number of such pairs that an atom of its first site has, on average.", "With the same couplings, quantum spins S would have mean-field and Curie–Weiss temperatures (S + 1)/S times as large as these classical ones.", "The remaining notes are on the crystal's structure and ground state.", "r²SCAN can choose the wrong magnetic order, or give one to a crystal that really has none."], "caution": "Some of these results are doubtful; see the notes after them.", "values": {"neel_temperature_K": 250, "mean_field_temperature_K": 608, "curie_weiss_temperature_K": -513, "model_keeps_the_order": true, "magnon_bandwidth_meV": 165, "fastest_magnon_speed_km_per_s": 74, "mean_spins_with_what_they_induce_μB": {"V": 2.0}, "chief_couplings": [{"pair": "V–V", "distance_Å": 3.66, "neighbours": 2, "spins": "opposed", "J_meV": -8.1}, {"pair": "V–V", "distance_Å": 3.91, "neighbours": 2, "spins": "opposed", "J_meV": -47.1}, {"pair": "V–V", "distance_Å": 3.97, "neighbours": 1, "spins": "opposed", "J_meV": -34.5}, {"pair": "V–V", "distance_Å": 5.57, "neighbours": 2, "spins": "parallel", "J_meV": 6.1}]}, "structure": {"cell": {"a": 3.66, "b": 3.908, "c": 20.593}, "sites": [["Sr", "2a", 0, 0, 0], ["Sr", "4i", 0, 0, 0.1861], ["V", "4i", 0, 0, 0.4035], ["O", "2c", 0.5, 0.5, 0], ["O", "4i", 0, 0, 0.3071], ["O", "4j", 0.5, 0, 0.0951], ["H", "4j", 0.5, 0, 0.4037]], "relaxed_in": "r²SCAN", "starting_structure": "a calculated one from the Materials Cloud three-dimensional crystals database, as copied in the data set Massive Atomic Diversity"}, "ground_state": {"method": "r²SCAN", "program": "dft", "energy_above_hull_meV_per_atom": 0, "magnetic_order": "antiferromagnetic"}, "notes_on_the_results": {"notes": ["They are fitted to E = −Σ J e·e over pairs of unit vectors, so a positive J favours parallel spins. There are 8 couplings, out to 6.9 Å, which take in those of longer bonds. Of the couplings, 4 are too small to tell from none, and taken as none. The fit misses the energies by 1.2 meV per spin, where those energies span 150 meV per spin.", "All of one atom's couplings add up to: V +157 meV. In such a sum each counts as positive where it favours this order. In the model, parallel spins lie 145 meV per spin above this order, with the structure held.", "In the model this order is stable against every small turn, so no spiral, canting or other order lies lower.", "In one direction its order has next to no stiffness, since its layers or chains are hardly coupled or since couplings cancel, and a lone layer or chain of such spins never quite orders. So the Monte Carlo's figure is only an estimate: the temperature at which the order spreads across the finite sample that was simulated, or across one of its layers. Whether and where the real crystal orders would depend on its anisotropy and on quantum fluctuations, which are left out.", "The magnons are from linear spin-wave theory without anisotropy. The long waves' speed in the slowest direction couldn't be settled.", "The remaining notes are on the crystal's structure and ground state.", "Without a U, the gap in r²SCAN of a compound with moments on an open d shell can be several times too narrow."]}, "run_times": {"this_property": ["r²SCAN single point, 11 runs (24 atoms, spin-polarised): from 8 s to 26 s (both of those: 64 k-points) on 16 vCPUs (AMD EPYC), summing to 2.4 min.", "r²SCAN single point, 5 runs (spin-polarised): from 23 s (12 atoms, 144 k-points) to 41 s (24 atoms, 60 k-points) on 4 vCPUs (AMD EPYC), summing to 2.4 min.", "UppASD, classical Heisenberg Monte Carlo temperature scan with the model's ground state and spin waves (4 spins and 14 couplings per cell, supercells of some thousands of spins): 62 s on 16 vCPUs (AMD EPYC).", "Together these used 65 vCPU-minutes."]}}